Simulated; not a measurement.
{"formula": "Tl2SrI8", "space_group": "C2/m", "property": "electric field gradients and quadrupole couplings", "method": {"name": "r²SCAN+rVV10", "program": "dft", "known_error": "In our tests on 74 crystals, 83 quadrupole couplings of various elements lay typically 10% from the measured ones, and within 25% four times in five, though small ones can be far off."}, "notes": ["The gradients are for atoms at rest. Vzz is the tensor's principal value of largest size. A coupling is the size of eQVzz/h, for the isotope's tabulated quadrupole moment Q (Stone, IAEA, INDC(NDS)-0833, 2021). A site's number counts its element's sites in the structure's order.", "Spin–orbit coupling is left out, which can move the gradients at and beside Tl and I. In our tests it moved some heavy elements' by next to nothing, and Bi's in Bi₂Se₃ by over half.", "We haven't compared a gradient at Tl with measurement, so the known error doesn't cover it.", "The remaining notes are on the crystal's structure and ground state.", "The gap of a halide in r²SCAN+rVV10 is typically 25 to 35% too narrow, by our tests.", "With spin–orbit coupling a gap in r²SCAN+rVV10 is usually too narrow, so it needn't be nearer the real one than the gap without."], "caution": "The crystal's structure or ground state is in some doubt; see the notes after the results.", "values": {"sites": {"Tl": {"Vzz_1e21_V_per_m2": -11.6, "asymmetry": 0.4}, "Sr": {"Vzz_1e21_V_per_m2": -0.76, "asymmetry": 0.77, "isotope": "87Sr", "quadrupole_coupling_size_MHz": 5.62, "highest_NQR_line_MHz": 0.891}, "I1": {"Vzz_1e21_V_per_m2": 61.7, "asymmetry": 0.28, "Vzz_axis": "along c (towards a neighbouring Tl)", "isotope": "127I", "quadrupole_coupling_size_MHz": 1027, "highest_NQR_line_MHz": 303}, "I2": {"Vzz_1e21_V_per_m2": 81.5, "asymmetry": 0.03, "Vzz_axis": "towards a neighbouring Tl", "isotope": "127I", "quadrupole_coupling_size_MHz": 1356, "highest_NQR_line_MHz": 407}, "I3": {"Vzz_1e21_V_per_m2": 56.5, "asymmetry": 0.36, "Vzz_axis": "towards a neighbouring Tl", "isotope": "127I", "quadrupole_coupling_size_MHz": 940, "highest_NQR_line_MHz": 275}}}, "structure": {"cell": {"a": 12.731, "b": 11.414, "c": 7.191, "beta": 91.46}, "sites": [["Tl", "4i", 0.228, 0, 0.6096], ["Sr", "2a", 0, 0, 0], ["I", "4i", 0.2302, 0, 0.2176], ["I", "4i", 0.4271, 0, 0.7671], ["I", "8j", 0.1071, 0.1947, 0.7282]], "relaxed_in": "r²SCAN+rVV10", "starting_structure": "a calculated one from the Alexandria database"}, "ground_state": {"method": "r²SCAN+rVV10", "program": "dft", "energy_above_hull_meV_per_atom": 93, "magnetic_order": "none"}, "notes_on_the_results": {"notes": ["By Löwdin's projections, I1's p orbital along the axis of Vzz holds 1.46 electrons, and the two across it 1.88 each on average; I2's p orbital along the axis of Vzz holds 1.38 electrons, and the two across it 1.91 each on average; I3's p orbital along the axis of Vzz holds 1.48 electrons, and the two across it 1.86 each on average. These counts move charge from anions to cations, so they compare only between sites with like neighbours, and to about 0.03 electron. In our tests such counts followed large changes of a gradient, but not always those of about 10%.", "The remaining notes are on the crystal's structure and ground state.", "The crystal's relaxation moved far from the starting structure."]}, "run_times": {"this_property": ["r²SCAN+rVV10 single point with electric field gradients (11 atoms, 90 k-points): 25 s on 16 vCPUs (Intel Xeon).", "r²SCAN+rVV10 single point (11 atoms, 90 k-points): 23 s on 16 vCPUs (Intel Xeon).", "Together these used 13 vCPU-minutes."]}}